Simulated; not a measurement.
{"formula": "Rb2Eu2BiSb", "space_group": "P4mm", "property": "magnetocrystalline anisotropy and orbital moments", "method": {"name": "r²SCAN with spin–orbit coupling, in the projected form, by second variation, and then self-consistently, without the spins' canting", "program": "dft", "known_error": "On insulators of Gd and Eu in our tests, the results that passed our checks missed the measured anisotropy by up to 0.4 meV for each such atom. r²SCAN has no unique form for spins that can tilt. On 60 random magnets with small cells, in the DFT code but with older PAW data and coarser k-meshes, the spin–orbit part in its multicollinear form, which we trust less, differed from the projected form's by a median of 21%, and had the other sign for 6."}, "notes": ["These values belong to the calculated collinear order, which may well not be the real one, and another order would have others.", "A half-filled f shell has next to no orbital moment, so its own anisotropy is small. In our tests on gadolinium and on compounds of it and of europium, the results that passed our checks missed the measured anisotropy by up to 0.4 meV for each such atom in insulators, in r²SCAN, and by up to 1.8 in metals, in PBEsol. Semilocal functionals put europium's filled f levels too high, so where they come near the Fermi level the miss can be larger. In our tests on its compounds they mostly came so near that no result passed them.", "The anisotropy is for 0 K, and includes the dipolar energy. We haven't tested the orbital moments against measurements.", "The remaining notes are on the crystal's structure and ground state.", "r²SCAN can make the volume of a compound of divalent Eu 5% too small.", "r²SCAN puts europium's filled 4f states too high, so the real gap may be much wider than r²SCAN's.", "The ground state's two gaps alone don't show whether spin–orbit coupling has inverted the bands.", "With spin–orbit coupling a gap in r²SCAN+rVV10 is usually too narrow, unless the bands are inverted, so it needn't be nearer the real one than the gap without.", "r²SCAN+rVV10 can choose the wrong magnetic order, or give one to a crystal that really has none."], "caution": "Some of these results are doubtful; see the notes after them.", "values": {"anisotropy_constant_MJ_per_m3": 0.18, "anisotropy_energy_meV_per_magnetic_atom": 0.15, "easy_axis": "c", "direction_is_clear_of_the_known_error": false, "spin_magnetisation_T": 0.62, "orbital_moments_μB": {"spins along c": {"Eu": -0.072, "Bi": 0.013, "Sb": 0.005}, "spins along a": {"Eu": -0.053, "Bi": 0.015, "Sb": 0.005}}}, "structure": {"cell": {"a": 5.506, "c": 8.667}, "sites": [["Rb", "1a", 0, 0, 0], ["Rb", "1b", 0.5, 0.5, 0.2634], ["Eu", "2c", 0.5, 0, 0.637], ["Bi", "1a", 0, 0, 0.4249], ["Sb", "1b", 0.5, 0.5, 0.8379]], "relaxed_in": "r²SCAN+rVV10", "starting_structure": "a calculated one from the Open Quantum Materials Database"}, "ground_state": {"method": "r²SCAN+rVV10", "program": "dft", "energy_above_hull_meV_per_atom": 31, "magnetic_order": "ferromagnetic", "kind_of_order_is_decided_in_this_method": false}, "notes_on_the_results": {"notes": ["Spin–orbit coupling is added to the collinear state by second variation, and then self-consistently. In r²SCAN the spin moments within atomic spheres are Eu 6.93, Bi −0.07, Sb −0.07 μB. Without spin–orbit coupling, and on a rough k-mesh, the gap is about 0.4 eV. With the coupling, the narrowest in the self-consistent runs is 0.09 eV.", "The easy axis comes out as c. Spins at right angles to it, along a, cost 0.150 meV per magnetic atom more, so K = 0.182 MJ/m³, to within about 0.006 from the k-points and their smearing. K is less than semilocal functionals can miss by for half-filled f shells, so which direction is easier isn't settled.", "In meV per magnetic atom, the energy along a less that along c is made of +0.301 from spin–orbit coupling in second variation, +0.034 from making it self-consistent and −0.186 from the dipolar fields between the atoms (without a sample's shape). Half the change in each element's spin–orbit energy is Rb −0.014, Eu +0.380, Bi −0.021, Sb −0.024. That splits what two elements cause together equally between them, and would add up to the first part if second order were exact.", "Orbital moments are means over a site's atoms, projected on orthogonalised (Löwdin) atomic orbitals, in second variation, and positive where parallel to the atom's spin.", "The anisotropy field 2|K|/M would be 0.74 T and the hardness 0.77, but no field, magnetic hardness or energy product is given as a value, since K's sign isn't settled.", "The dipolar part is summed over the spin density of the run without spin–orbit coupling. It leaves out each atom's field on itself, taking an atom to be all the points that lie nearest to it. With touching spheres as the atoms, it would be −0.188 meV per magnetic atom, in place of −0.186.", "In its projected form, r²SCAN sees the spin density only along the direction that is being tested, so a tilt of the spins away from that direction has no exchange field. Symmetry lets the spins cant when they lie along some of these directions. The projected form leaves out the energy of that canting, which can exceed the whole anisotropy, and reverse its sign. Second variation in the multicollinear form, which includes canting but can also give an ion a false anisotropy, above all one of spin ½, would make the whole energy along a less that along c +0.178 meV per magnetic atom, in place of +0.150.", "The finest k-mesh has 2,025 points, with a smearing of 0.05 eV. The directions are compared by their free energies at that smearing. The PAW data and the cutoff, of 363 eV, are the defaults of the DFT code.", "The remaining notes are on the crystal's structure and ground state.", "The magnetic order is undecided, since the lowest states are too close to rank with confidence.", "The gap depends on the order: in r²SCAN+rVV10 and on the same k-points, another state, with opposed spins and no net moment, has a gap that is 0.11 eV wider."]}, "run_times": {"this_property": ["r²SCAN single point (6 atoms, 75 k-points, spin-polarised): 15 s on 8 vCPUs (Intel Xeon).", "NumPy and SciPy, dipolar sum over the spin density: 4 s on 8 vCPUs (Intel Xeon).", "r²SCAN single point with force-theorem magnetic anisotropy, continued from the converged state, 2 runs (6 atoms, 75 k-points, spin-polarised): 89 s (600-point k-mesh for the non-self-consistent bands) and 97 s (2,025-point k-mesh for the non-self-consistent bands) on 8 vCPUs (Intel Xeon).", "r²SCAN+SOC single point, 2 runs (6 atoms, 600 k-points, non-collinear): 77 s to 2.8 min each on 8 vCPUs (Intel Xeon).", "r²SCAN single point with force-theorem magnetic anisotropy (6 atoms, 75 k-points, 600-point k-mesh for the non-self-consistent bands, spin-polarised): 92 s on 8 vCPUs (Intel Xeon).", "Together these used 73 vCPU-minutes."]}}